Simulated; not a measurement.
{"material": "Co(0001) on HfN(001) (rock salt structure)", "family": "metal films on conducting carbides and nitrides", "design": {"metal": "Co(0001)", "substrate": "HfN(001)"}, "interface": "Co(0001) on HfN(001) (rock salt structure)", "metal_structure": "hcp", "model": "A clean film on a clean face, at 0 K. It is strained to a common cell with at least six of its atoms to a layer, and never to a smaller one or a multiple of that, even where the two lattices match, so it usually meets the face at many different sites. The work of adhesion is the work to part them, or twice the metal's surface energy if that is less. The contact angle follows from it by the Young–Dupré equation.", "method": "r²SCAN+rVV10 with PAW at 450 eV, in the DFT code. The learned potential PET-MAD searched for the face's reconstruction and the film's placing, and DFT relaxed the lowest that it found, with the ceramic's lower half held and the film's outer layers rigid. There is no dipole correction. Each material's crystal and surface energy, and an insulator's band edges, were calculated once beforehand, and aren't among this design's timed runs.", "check_against_measurements": {"summary": "The work of adhesion was compared with published wetting, mostly read at second hand (Samsonov 1980, Xiao 1996, Nicholas 1998, Frage 2002, and others). Nearly all is of liquid drops, whose works were divided by 0.78, the median ratio of the liquids' measured tensions to the calculated surface energies. Only six pairs on these crystals were scored, too few for a verdict. Changes between Ag, Cu, Co and Ni on TiN were 0.89 J/m² off, against 1.68 for predicting none. The one change of substrate was 2.7 J/m² off, against a single doubtful angle for Co on ZrN, so the least change is supported only for a change of metal. On TiN and TiC, Ag, Cu, Co and Sn came out 0.5 to 1.2 J/m² too high. Pairs that reacted in the laboratory or were disputed were left out, though some are allowed here, such as Co on TiC. The angle was not scored, and the height is unchecked. Those six are all on the rock salt structure. Two that were found later, Cu on Mo₂C and Ag on Ti₂SnC, were missed by 0.1 and 0.2 J/m². The second was calculated to wet fully, so its value is just twice silver's surface energy. The other structures are unchecked, as are films of Sb, Bi and compounds.", "properties": {"work of adhesion": {"bar": "missed, with an error in a change of 1.30 J/m² where at most 0.45 was allowed, on 4 independent changes where 8 were needed", "least_change_taken_as_resolved": "1.5 J/m²"}}}, "warnings": ["The pair was screened for reactions by a potential with no spin, which can miss this metal's."], "work_of_adhesion_J_per_m2": 3.35, "work_to_part_J_per_m2": 3.35, "work_to_part_before_sides_relax_J_per_m2": 4.61, "work_to_part_by_PET_MAD_J_per_m2": 3.24, "given_back_as_sides_relax_J_per_m2": {"film": 0.42, "ceramic": 0.84}, "contact_angle_degrees": 72, "metal_surface_energy_J_per_m2": 2.55, "ceramic_surface_energy_mean_of_both_faces_J_per_m2": 2.04, "first_layer_above_highest_ceramic_atom_angstrom": 2.2, "first_layer_to_nearest_ceramic_atom": {"Co–N": {"least_angstrom": 2.16, "mean_angstrom": 2.91, "film_atoms": 15, "film_atoms_near_the_least": 4, "near_means_within_angstrom": 0.35}, "Co–Hf": {"least_angstrom": 2.51, "mean_angstrom": 2.67, "film_atoms": 15, "film_atoms_near_the_least": 15, "near_means_within_angstrom": 0.35}}, "in_the_top_angstrom_of_a_cell_of_the_bare_face": "1 N and 1 Hf", "area_angstrom2": 81.5, "film_principal_strains": [0.0363, -0.0028], "angle_as_laid_between_film_shortest_in_plane_bond_and_face_shortest_repeat_degrees": 0.0, "k_mesh": [3, 3, 1], "structure_relaxed_by_PET_MAD": {"cell_angstrom": [[6.385, 6.385, 0.0], [-6.385, 6.385, 0.0], [0.0, 0.0, 26.173]], "elements": ["N", "N", "N", "N", "N", "N", "N", "N", "Hf", "Hf", "Hf", "Hf", "Hf", "Hf", "Hf", "Hf", "N", "N", "N", "N", "N", "N", "N", "N", "Hf", "Hf", "Hf", "Hf", "Hf", "Hf", "Hf", "Hf", "N", "N", "N", "N", "N", "N", "N", "N", "Hf", "Hf", "Hf", "Hf", "Hf", "Hf", "Hf", "Hf", "N", "N", "N", "N", "N", "N", "N", "N", "Hf", "Hf", "Hf", "Hf", "Hf", "Hf", "Hf", "Hf", "Co", "Co", "Co", "Co", "Co", "Co", "Co", "Co", "Co", "Co", "Co", "Co", "Co", "Co", "Co", "Co", "Co", "Co", "Co", "Co", "Co", "Co", "Co", "Co", "Co", "Co", "Co", "Co", "Co", "Co", "Co", "Co", "Co", "Co", "Co", "Co", "Co", "Co", "Co", "Co", "Co", "Co", "Co", "Co", "Co", "Co", "Co", "Co", "Co", "Co", "Co", "Co", "Co", "Co", "Co", "Co", "Co", "Co", "Co", "Co"], "positions_angstrom": [[-1.596, 4.788, 5.5], [-1.596, 7.981, 5.5], [-4.789, 7.981, 5.5], [1.596, 4.788, 5.5], [1.596, 7.981, 5.5], [1.596, 11.174, 5.5], [-1.596, 11.174, 5.5], [4.789, 7.981, 5.5], [3.193, 9.578, 5.663], [-3.192, 6.385, 5.663], [0.0, 12.77, 5.663], [0.0, 3.192, 5.663], [0.0, 6.385, 5.663], [0.0, 9.578, 5.663], [-3.192, 9.578, 5.663], [3.193, 6.385, 5.663], [-3.193, 3.193, 7.816], [-3.193, 6.385, 7.816], [0.0, 0.0, 7.816], [0.0, 3.193, 7.816], [-0.0, 6.385, 7.816], [0.0, 9.578, 7.816], [3.193, 3.193, 7.816], [3.193, 6.385, 7.816], [-1.596, 4.789, 7.816], [-1.596, 7.982, 7.816], [1.596, 1.596, 7.816], [1.596, 4.789, 7.816], [1.596, 7.982, 7.816], [-4.789, 4.789, 7.816], [4.789, 4.789, 7.816], [-1.596, 1.596, 7.816], [-1.597, 4.791, 10.16], [-1.596, 7.982, 10.17], [1.598, 1.619, 10.162], [1.599, 4.791, 10.191], [1.598, 7.962, 10.162], [-4.789, 4.79, 10.122], [4.793, 4.791, 10.161], [-1.595, 1.598, 10.17], [-3.208, 3.185, 10.077], [-3.208, 6.394, 10.077], [0.012, 0.01, 10.077], [0.007, 3.2, 10.121], [0.007, 6.38, 10.121], [0.012, 9.569, 10.077], [3.183, 3.2, 10.123], [3.183, 6.38, 10.123], [3.168, 9.572, 12.184], [-3.217, 6.393, 12.183], [6.408, 6.397, 12.191], [-0.017, 3.211, 12.342], [-0.016, 6.369, 12.342], [0.022, 9.568, 12.19], [3.213, 3.208, 12.346], [3.212, 6.372, 12.346], [-1.685, 4.79, 12.536], [-1.597, 7.977, 12.572], [-4.791, 7.894, 12.684], [1.592, 4.792, 12.687], [1.593, 8.075, 12.686], [1.594, 11.176, 12.688], [-1.51, 11.175, 12.53], [4.786, 7.988, 12.57], [1.594, 7.4, 15.029], [1.627, 9.912, 14.955], [-0.529, 11.177, 14.904], [-2.768, 12.53, 14.426], [3.712, 11.177, 14.901], [1.628, 12.438, 14.955], [-0.503, 13.695, 14.841], [3.694, 8.628, 14.851], [5.942, 12.539, 14.446], [3.694, 13.724, 14.857], [1.591, 14.95, 15.028], [5.943, 9.813, 14.446], [5.881, 15.041, 14.842], [3.614, 16.206, 14.424], [1.573, 17.56, 15.066], [3.15, 7.32, 16.734], [3.108, 9.897, 16.793], [0.955, 11.177, 16.821], [-1.192, 12.459, 16.739], [5.292, 11.178, 16.635], [3.108, 12.459, 16.794], [0.939, 13.717, 16.83], [-1.142, 15.035, 16.679], [7.306, 12.468, 16.812], [5.243, 13.704, 16.681], [3.149, 15.041, 16.733], [0.921, 16.269, 16.813], [0.938, 8.636, 16.83], [-1.192, 9.897, 16.74], [3.177, 17.564, 16.691], [1.658, 7.346, 18.669], [1.658, 9.9, 18.669], [-0.47, 11.177, 18.669], [-2.599, 12.454, 18.669], [3.786, 11.177, 18.669], [1.658, 12.454, 18.669], [-0.47, 13.731, 18.669], [3.786, 8.623, 18.669], [5.915, 12.454, 18.669], [3.786, 13.731, 18.669], [1.658, 15.008, 18.669], [5.915, 9.9, 18.669], [5.915, 15.008, 18.669], [3.786, 16.285, 18.669], [1.658, 17.562, 18.669], [3.077, 7.346, 20.673], [3.077, 9.9, 20.673], [0.949, 11.177, 20.673], [-1.18, 12.454, 20.673], [5.206, 11.177, 20.673], [3.077, 12.454, 20.673], [0.949, 13.731, 20.673], [-1.18, 15.008, 20.673], [7.334, 12.454, 20.673], [5.206, 13.731, 20.673], [3.077, 15.008, 20.673], [0.949, 16.285, 20.673], [0.949, 8.623, 20.673], [-1.18, 9.9, 20.673], [3.077, 17.562, 20.673]]}, "structure_relaxed_by_DFT": {"cell_angstrom": [[6.385, 6.385, 0.0], [-6.385, 6.385, 0.0], [0.0, 0.0, 26.173]], "elements": ["N", "N", "N", "N", "N", "N", "N", "N", "Hf", "Hf", "Hf", "Hf", "Hf", "Hf", "Hf", "Hf", "N", "N", "N", "N", "N", "N", "N", "N", "Hf", "Hf", "Hf", "Hf", "Hf", "Hf", "Hf", "Hf", "N", "N", "N", "N", "N", "N", "N", "N", "Hf", "Hf", "Hf", "Hf", "Hf", "Hf", "Hf", "Hf", "N", "N", "N", "N", "N", "N", "N", "N", "Hf", "Hf", "Hf", "Hf", "Hf", "Hf", "Hf", "Hf", "Co", "Co", "Co", "Co", "Co", "Co", "Co", "Co", "Co", "Co", "Co", "Co", "Co", "Co", "Co", "Co", "Co", "Co", "Co", "Co", "Co", "Co", "Co", "Co", "Co", "Co", "Co", "Co", "Co", "Co", "Co", "Co", "Co", "Co", "Co", "Co", "Co", "Co", "Co", "Co", "Co", "Co", "Co", "Co", "Co", "Co", "Co", "Co", "Co", "Co", "Co", "Co", "Co", "Co", "Co", "Co", "Co", "Co", "Co", "Co"], "positions_angstrom": [[-1.596, 4.788, 5.5], [-1.596, 7.981, 5.5], [-4.789, 7.981, 5.5], [1.596, 4.788, 5.5], [1.596, 7.981, 5.5], [1.596, 11.174, 5.5], [-1.596, 11.174, 5.5], [4.789, 7.981, 5.5], [3.193, 9.578, 5.663], [-3.192, 6.385, 5.663], [0.0, 12.77, 5.663], [0.0, 3.192, 5.663], [0.0, 6.385, 5.663], [0.0, 9.578, 5.663], [-3.192, 9.578, 5.663], [3.193, 6.385, 5.663], [-3.193, 3.193, 7.816], [-3.193, 6.385, 7.816], [0.0, 0.0, 7.816], [0.0, 3.193, 7.816], [0.0, 6.385, 7.816], [0.0, 9.578, 7.816], [3.193, 3.193, 7.816], [3.193, 6.385, 7.816], [-1.596, 4.789, 7.816], [-1.596, 7.982, 7.816], [1.596, 1.596, 7.816], [1.596, 4.789, 7.816], [1.596, 7.982, 7.816], [-4.789, 4.789, 7.816], [4.789, 4.789, 7.816], [-1.596, 1.596, 7.816], [-1.608, 4.789, 10.143], [-1.598, 7.984, 10.151], [1.595, 1.613, 10.154], [1.595, 4.789, 10.172], [1.595, 7.966, 10.154], [-4.791, 4.789, 10.147], [4.797, 4.789, 10.152], [-1.598, 1.595, 10.151], [-3.21, 3.187, 10.046], [-3.21, 6.391, 10.045], [0.014, 0.003, 10.048], [0.004, 3.196, 10.073], [0.004, 6.382, 10.073], [0.014, 9.575, 10.048], [3.188, 3.199, 10.068], [3.188, 6.38, 10.068], [3.176, 9.537, 12.186], [-3.21, 6.427, 12.185], [6.397, 6.418, 12.194], [-0.02, 3.207, 12.249], [-0.02, 6.372, 12.249], [0.011, 9.546, 12.196], [3.206, 3.214, 12.263], [3.205, 6.364, 12.263], [-1.658, 4.789, 12.456], [-1.602, 7.989, 12.46], [-4.789, 7.946, 12.582], [1.606, 4.789, 12.565], [1.596, 8.018, 12.582], [1.596, 11.176, 12.616], [-1.54, 11.175, 12.486], [4.785, 7.976, 12.461], [1.602, 7.435, 15.049], [1.639, 9.954, 14.986], [-0.584, 11.181, 14.964], [-2.757, 12.562, 14.514], [3.829, 11.181, 14.942], [1.639, 12.408, 14.986], [-0.471, 13.612, 14.857], [3.758, 8.742, 14.878], [6.022, 12.549, 14.372], [3.762, 13.618, 14.881], [1.604, 14.924, 15.047], [6.022, 9.81, 14.375], [5.918, 15.135, 14.853], [3.628, 16.181, 14.516], [1.534, 17.566, 15.075], [3.175, 7.359, 16.802], [3.148, 9.92, 16.871], [0.953, 11.181, 16.886], [-1.189, 12.488, 16.812], [5.39, 11.181, 16.676], [3.147, 12.44, 16.872], [0.977, 13.674, 16.905], [-1.08, 15.057, 16.723], [7.402, 12.502, 16.909], [5.307, 13.689, 16.722], [3.174, 15.001, 16.803], [1.015, 16.243, 16.907], [0.978, 8.688, 16.905], [-1.189, 9.871, 16.81], [3.183, 17.565, 16.719], [1.628, 7.349, 18.859], [1.628, 9.903, 18.859], [-0.5, 11.18, 18.859], [-2.629, 12.457, 18.859], [3.756, 11.18, 18.859], [1.628, 12.457, 18.859], [-0.5, 13.734, 18.859], [3.756, 8.626, 18.859], [5.885, 12.457, 18.859], [3.756, 13.734, 18.859], [1.628, 15.011, 18.859], [5.885, 9.903, 18.859], [5.885, 15.011, 18.859], [3.756, 16.288, 18.859], [1.628, 17.565, 18.859], [3.047, 7.349, 20.863], [3.047, 9.903, 20.863], [0.918, 11.18, 20.863], [-1.21, 12.457, 20.863], [5.175, 11.18, 20.863], [3.047, 12.457, 20.863], [0.918, 13.734, 20.863], [-1.21, 15.011, 20.863], [7.304, 12.457, 20.863], [5.175, 13.734, 20.863], [3.047, 15.011, 20.863], [0.918, 16.288, 20.863], [0.918, 8.626, 20.863], [-1.21, 9.903, 20.863], [3.047, 17.565, 20.863]]}, "notes_on_the_results": {"warnings": ["The ceramic's top, from which the height is taken, is at its highest Hf, and 0.24 Å above the bare face's. Of the atoms in its outer 1 Å, 8 of 8 Hf have risen by 0.23 to 0.39 Å and 8 of 8 N have sunk by 0.11 to 0.19 Å."]}, "run_times": ["search of a film's placings with PET-MAD (124 atoms): 138 s on 16 vCPUs (AMD EPYC).", "r²SCAN+rVV10 relaxation of a slab (124 atoms): 620 s on 60 vCPUs (AMD EPYC).", "r²SCAN+rVV10 relaxation of a slab, 5 runs (60 to 64 atoms): 72 to 4,925 s each on 16 vCPUs (AMD EPYC, Intel Xeon)."]}